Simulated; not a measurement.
{"formula": "ErCo2Ge2", "space_group": "I4/mmm", "property": "Bader charges", "method": {"name": "r²SCAN, with Bader's analysis of the density", "program": "our DFT code", "known_error": "In our tests on ten compounds of lanthanides with 4f in the core, our DFT code's charge on the lanthanide was 0.03 to 0.08 e higher than VASP's, and no other element's differed by more."}, "notes": ["A Bader charge is not an oxidation state: in a salt it's usually smaller, and in an alloy it also counts how the atoms share the space.", "Our own script averages the atoms' charges, and gives any maximum of the density on a bond between two like atoms of a non-metal or metalloid to those atoms.", "Electrons between the atoms, as in an electride, count as an atom's unless the density has a maximum there.", "The remaining notes are on the crystal's structure and ground state.", "Er is calculated as trivalent, with its 4f electrons held in the core, so their moment and levels are left out. Its PAW file is pslibrary's, regenerated with an added f projector that was set by agreement with VASP.", "r²SCAN can give a metal moments that are too large, or that the real one lacks, and can choose the wrong order."], "caution": "The crystal's structure or ground state is in some doubt; see the notes after the results.", "structure": {"cell": {"a": 3.976, "c": 9.79}, "sites": [["Er", "2a", 0, 0, 0], ["Co", "4d", 0, 0.5, 0.25], ["Ge", "4e", 0, 0, 0.3706]], "relaxed_in": "r²SCAN", "starting_structure": "a calculated one from the Materials Project"}, "values": {"mean_charges_e": {"Er": 1.67, "Co": -0.3, "Ge": -0.54}, "mean_basin_volumes_Å3": {"Er": 15.4, "Co": 13.5, "Ge": 17.5}}, "ground_state": {"method": "r²SCAN", "program": "our DFT code", "energy_above_hull_meV_per_atom": 0, "magnetic_order_without_4f_moments": "antiferromagnetic"}, "notes_on_the_results": {"notes": ["The remaining notes are on the crystal's structure and ground state.", "In its magnetic order, a distortion strains the crystal by up to 1.2%, which is averaged out in the structure that is given."]}, "run_times": {"this_property": ["Our DFT code, r²SCAN single point with Bader charges (10 atoms, 600 k-points, spin-polarised): 47 s on 16 vCPUs (AMD EPYC)."]}}